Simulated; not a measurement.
{"step": "Ni(CH2CHCH2)(Cp)* + H* → Ni(CH2CHCH2)* + CpH*", "abbreviations": {"CpH": "cyclopentadiene, C5H6", "Cp": "cyclopentadienyl, C5H5"}, "face": "δ-Ni₂Si(100)", "about": "Part of a network of reactions for the thermal atomic layer deposition of Ni2Si on itself. The slab was cut from the crystal at rev-vdW-DF2's lattice (a = 5.016, b = 3.715, c = 7.040 Å), and is 6.9 Å thick, with its lowest 44% of atoms held and Ni outermost. In rev-vdW-DF2 it had the lowest surface energy, by only 1 to 3%, of 57 endings of 9 low-index faces that aren't polar, each in its smallest cell, at chemical potentials midway between those of the film's equilibria with its two neighbouring solids. In rev-vdW-DF2's tests of this slab with Cl, CO and an adatom, a finer k-mesh than the energies' moved an energy of adsorption by up to 0.007 eV (0.5%), a wider cell (where the site was the same) by 0.009 eV (0.7%), and more held layers by 0.07 eV (5.0%), where the percentages are of those energies' mean size. The film is taken to be this form of the crystal, though it may grow in another, or be amorphous.", "method": "Plane-wave PAW DFT in our DFT code. rev-vdW-DF2 made the structures and vibrations, from starts that learned potentials proposed, and r²SCAN+rVV10, optB88-vdW and RPBE are single points on those structures. optB88-vdW is close kin to rev-vdW-DF2, so their agreement shows little, and RPBE has no dispersion, so it binds large fragments too weakly. A star marks what is adsorbed. Each fragment is alone in its cell on a clean face, where a film that grows is crowded and rough. Energies are electronic, with no zero-point energy unless they say so. The slab is Ni48Si24, with its lowest 32 atoms held, in a cell of 1.05 nm² by 22.5 Å, with a dipole correction. Its k-mesh is 2×2 shifted for structures and 3×3 for energies, which are extrapolated from a Gaussian smearing of 0.2 eV. Each energy had a search for lower electronic states. rev-vdW-DF2's also tested for a magnet, and the other methods have spin only where it found one. Wavenumbers are with the slab held still, so by the reduced mass the stretch of a bond to one of its atoms is too low, by up to about half where that atom is much the lighter. Reactants and products are each at their lowest found, and apart, from runs that aren't among those timed here. For a metal complex that any cycle doses, a whole silane, H2, O2, O3 and N2O, that is only among the forms in which it lands from the gas. Atoms count as bonded within 1.22 times the sum of their covalent radii plus 0.1 Å, and hollows of different stacking aren't told apart.", "search": "The learned potential PET-MAD began 64 scans, and refined the lowest. Another learned potential climbed from 32 copies of the lowest tops. DFT tried 1 of the lowest paths, and a lower one may exist. Moves between sites and conformers are taken to be faster than the step. One calculator jumped between all these structures, which is the likely cause of any warning on its trajectory's energy.", "known_errors": ["Against 15 barriers of small molecules on Ru, Rh, Ir and NiAl, derived from measurements (three are those of functionals that match molecular beams, one of them RPBE), the mean absolute error was 0.41 eV (46% of the mean size) in rev-vdW-DF2, 0.50 (55%) in r²SCAN+rVV10, 0.35 (39%) in optB88-vdW and 0.16 (18%) in RPBE. On average rev-vdW-DF2 put the 7 from the gas 0.56 eV (77%) too low, the 5 splittings on the surface 0.29 eV (31%) too low and the 3 recombinations 0.28 eV (22%) too high. In rev-vdW-DF2, 29 differences between them of over 0.2 eV (0.87 on average) were 58% off, and 86% had the right sign. So rev-vdW-DF2 missed our pass mark (0.2 eV and 25%, with differences under 50% off and 85% right in sign). RPBE met it. Trends between faces are barely tested. No measured case had a halogen, a precursor or a large ligand, or was on Mo or a silicide.", "In all 26 whole reactions that were checked against tabulated enthalpies (of metal halides, carbonyls and RuO₄), all four methods put the way from the gaseous precursor to the film too far uphill, by a mean 1.6 to 1.9 eV a molecule (47% to 57% of the mean size). Their spread doesn't show this error, and how it's shared among the steps is unknown.", "A random 162 steps were searched again on PET-MAD alone, about three times as hard and from another seed. In rev-vdW-DF2 its top was over 0.1 eV lower (about 14% of a typical barrier) in 24, and that much higher in 11. Only 10 of the lower ones were converged saddles that lead to the products, and those were at most 0.5 eV lower.", "As a test of the program alone, VASP made r²SCAN+rVV10 single points on the same structures for 1099 steps of smaller fragments without spin. Its barriers differed from our DFT code's by a mean 0.004 eV (0.6% of their mean size), and by at most 0.03."], "outcome": "The top is a saddle that was converged on DFT's forces, with a negative curvature along its mode. DFT relaxations from its two sides gave the structures before and after it. Those could stop at 0.05 eV/Å, so either may be a shelf and no true minimum.", "top_above_the_reactants_eV": {"rev-vdW-DF2": 0.62, "r²SCAN+rVV10": 0.61, "optB88-vdW": 0.66, "RPBE": 0.66, "range": "0.05 eV, 8% of their mean size (0.05 eV without RPBE)"}, "reaction_energy_eV": {"rev-vdW-DF2": -0.45, "r²SCAN+rVV10": -0.5, "optB88-vdW": -0.51, "RPBE": -0.67, "range": "0.22 eV, 41% of their mean size (0.06 eV without RPBE)", "signs": "agree"}, "rates": {"about": "By transition-state theory, at kT/h over the highest in free energy of the top and the two sides, with no tunnelling, diffusion or count of equivalent paths. Where two fragments meet, a constant is per site, and is to be multiplied by both coverages. The adsorbate's atoms vibrate harmonically on a rigid slab, with imaginary modes and those under 50 cm⁻¹ raised to that, which understates the entropy of what is loosely bound.", "°C": [200, 300, 400], "forward": {"rev-vdW-DF2_zero_point_change_to_the_top_eV": -0.02, "rev-vdW-DF2_prefactor_over_the_top_at_300_°C_per_s": "3.1e+12", "log10_rate_constant_per_s": {"rev-vdW-DF2": [6.1, 7.2, 8.0], "r²SCAN+rVV10": [6.2, 7.3, 8.1], "optB88-vdW": [5.6, 6.9, 7.7], "RPBE": [5.6, 6.8, 7.7], "range": [0.6, 0.5, 0.4], "range_without_RPBE": [0.6, 0.4, 0.4]}}, "backward": {"rev-vdW-DF2_zero_point_change_to_the_top_eV": -0.17, "rev-vdW-DF2_prefactor_over_the_top_at_300_°C_per_s": "1.9e+12", "log10_rate_constant_per_s": {"rev-vdW-DF2": [2.7, 4.4, 5.6], "r²SCAN+rVV10": [2.2, 4.0, 5.3], "optB88-vdW": [1.5, 3.4, 4.8], "RPBE": [-0.2, 2.0, 3.6], "range": [2.9, 2.4, 2.0], "range_without_RPBE": [1.2, 1.0, 0.8]}}}, "in_rev-vdW-DF2": {"apart": {"Ni(CH2CHCH2)(Cp)*": "Ni to 3 Ni and 2 Si; C to 2 Ni; C to 1 Ni (×5)", "H*": "H to 2 Ni", "Ni(CH2CHCH2)*": "Ni to 3 Ni and 2 Si; C to 1 Ni (×3)", "CpH*": "C to 1 Ni (×4)"}, "along_the_path": {"before": {"eV_against_the_top_on_the_structures_mesh": -0.27, "parting_Ni1–C14_Å": 2.04, "forming_C18–H20_Å": 2.52, "bonded": "Ni to 4 Ni and 2 Si; C to 2 Ni; C to 1 Ni (×5); H to 2 Ni and 1 Si"}, "top": {"eV_against_the_top_on_the_structures_mesh": 0.0, "parting_Ni1–C14_Å": 2.05, "forming_C18–H20_Å": 1.47, "bonded": "Ni to 4 Ni and 2 Si; C to 2 Ni; C to 1 Ni (×5); H to 2 Ni"}, "after": {"eV_against_the_top_on_the_structures_mesh": -0.76, "parting_Ni1–C14_Å": 3.27, "forming_C18–H20_Å": 1.1, "bonded": "Ni to 4 Ni and 2 Si; C to 2 Ni; C to 1 Ni (×5)"}}, "at_the_top": {"bonds_to_the_slab_Å": {"Ni1–Si(s)": [2.28, 2.41], "Ni1–Ni(s)": [2.57, 2.65, 2.67, 2.71], "C2–Ni(s)": [2.07, 2.15], "C5–Ni(s)": [2.23], "C10–Ni(s)": [2.11], "C12–Ni(s)": [2.07], "C16–Ni(s)": [2.06], "C18–Ni(s)": [2.15], "H20–Ni(s)": [1.65, 1.82]}, "own_bonds_Å": {"C2–C5": 1.44, "Ni1–C7": 2.03, "C5–C7": 1.44, "C10–C12": 1.42, "Ni1–C14": 2.05, "C12–C14": 1.48, "C14–C16": 1.47, "C10–C18": 1.5, "C16–C18": 1.46}, "bader_charge_e": -0.59, "bader_charges_e": {"Ni1": 0.17, "C2": -0.22, "C5": -0.09, "C7": -0.14, "C10": -0.12, "C12": -0.12, "C14": -0.1, "C16": -0.13, "C18": -0.09}, "work_function_eV": {"clean": 4.95, "with_it": 3.91}, "d_band_centre_of_the_bonded_atoms_when_clean_eV": -1.56, "largest_move_of_a_slab_atom_Å": 0.58, "wavenumbers_cm-1": "697i 85 90 136 161 172 176 190 202 233 284 295 341 370 382 451 465 551 604 684 717 723 732 737 752 776 833 855 876 887 920 932 948 973 983 1007 1027 1046 1070 1160 1191 1215 1240 1249 1325 1346 1363 1371 1408 1438 2614 2938 3012 3018 3022 3039 3059 3070 3072 3086", "structure_Å": "Ni1 0.00 0.00 0.61; C2 -0.36 -3.38 1.67; H3 -1.42 -3.73 1.87; H4 0.40 -4.07 2.05; C5 -0.12 -2.00 2.01; H6 0.81 -1.79 2.54; C7 -1.12 -0.95 2.01; H8 -1.17 -0.29 2.87; H9 -2.12 -1.26 1.67; C10 2.02 3.14 1.83; H11 2.24 4.17 2.10; C12 0.76 2.51 2.00; H13 -0.14 3.00 2.39; C14 0.94 1.04 2.10; H15 0.48 0.58 2.99; C16 2.38 0.79 1.99; H17 2.84 -0.07 2.48; C18 3.08 2.07 1.90; H19 3.95 2.24 2.54; H20 3.99 2.22 0.75; Ni(s) -0.32 -0.67 -1.86; Ni(s) 1.30 1.22 -1.38; Si(s) -0.86 1.72 -0.62; Si(s) 1.85 -0.91 -0.64; Ni(s) -2.39 -0.02 -0.67; Ni(s) 0.28 -2.53 -0.11; Ni(s) -1.46 -4.32 0.08; Ni(s) 0.86 3.26 0.07; Ni(s) 3.30 0.85 0.15; Ni(s) 5.10 2.54 -0.64"}}, "doubts": ["Some of these results are doubtful; see the notes after them."], "notes_on_the_results": {"doubts": ["Ni(CH2CHCH2)(Cp)* has a ring that lies on the slab, and holds its Ni by only one carbon, so it's well on the way to splitting."]}, "run_times": ["a search for a fragment's poses with the learned potential PET-MAD (91 atoms): 1,487 s on 16 vCPUs (AMD EPYC).", "a search for a step's saddles with the learned potential PET-MAD (92 atoms): 4,553 s on 16 vCPUs (AMD EPYC).", "rev-vdW-DF2 search for a saddle and its ends in our DFT code, with the learned potential PET-MAD choosing the steps (92 atoms): 443 s on 16 vCPUs (AMD EPYC).", "rev-vdW-DF2 relaxation of a slab in our DFT code (72 atoms): 23 s on 16 vCPUs (AMD EPYC).", "rev-vdW-DF2 single point on a slab in our DFT code, with a search for lower electronic states, 3 runs (72 to 92 atoms): 21 to 295 s each on 16 vCPUs (AMD EPYC).", "r²SCAN+rVV10 single point on a slab in our DFT code, with a search for lower electronic states, 2 runs (72 to 92 atoms): 89 to 152 s each on 16 vCPUs (AMD EPYC).", "optB88-vdW single point on a slab in our DFT code, with a search for lower electronic states, 2 runs (72 to 92 atoms): 32 to 63 s each on 16 vCPUs (AMD EPYC).", "RPBE single point on a slab in our DFT code, with a search for lower electronic states, 2 runs (72 to 92 atoms): 26 to 30 s each on 16 vCPUs (AMD EPYC).", "searches for saddles and their ends with a learned potential, and not DFT (92 atoms): 38 s on one shared H100.", "rev-vdW-DF2 force constants of an adsorbate by finite differences in our DFT code, 4 runs (92 atoms): 316 to 430 s each on 16 vCPUs (AMD EPYC)."]}